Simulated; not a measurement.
{"series": "Capture at the (0/-1) level of Hg on a cation's site, in several hosts", "what_changes": "the host", "about": "These values are gathered from the members' own records, and the series may have further members that aren't given here. A pair of members is compared in the methods that have both. The methods disagree on it if two put it in opposite orders, each by more than any stated margin, and it's otherwise too close to tell if one is within that margin. Signs are counted likewise. A percentage is null where the mean size is within the margin. Agreement between methods doesn't show that they're right.", "quantities": [{"quantity": "the level above the valence band, in eV", "methods_and_checks": ["DFT, in supercells of 120 to 224 sites, with the screened hybrid HSE06, r²SCAN with 1/ε∞ of exact exchange (DD-r²SCAN), the middle-range hybrid HISS and plain r²SCAN. Each has its own band edges and its own curves, along the line between the two charges' minima. A small v is a vacancy. HSE06's levels passed their lab check, missing 55 measured ones, mostly in Si, Ge and GaN, by 0.13 eV on average (10% of the gap), while HISS's and r²SCAN's failed it. HSE06's differences within a host missed by 0.14 eV, nearly their own mean size, its only three in oxides were about 0.4 eV too shallow, and no gate oxide or silicon nitride was checked."], "members": [{"member": "Hg_Ga in zinc-blende GaP", "note": "Its own record has further notes.", "HSE06": 0.18, "HISS": 0.22}, {"member": "Hg_In in bixbyite In₂O₃", "note": "It lies on site 2 of In's 2 kinds (6 O at a mean 2.19 Å in the crystal).", "HSE06": 1.54, "DD-r²SCAN": 1.96, "HISS": 1.86, "r²SCAN": 1.1}, {"member": "Hg_Sn in rutile SnO₂", "HSE06": 1.58, "DD-r²SCAN": 2.07, "HISS": 2.0}, {"member": "Hg_Ga in crystalline InGaZnO₄, with Ga and Zn ordered in rows", "HSE06": 1.2, "DD-r²SCAN": 1.65, "HISS": 1.53, "r²SCAN": 0.57}, {"member": "Hg_Ga in wurtzite GaN", "HSE06": 0.7, "HISS": 1.0}, {"member": "Hg_Ge in rutile GeO₂", "HSE06": 1.67, "DD-r²SCAN": 2.2, "HISS": 2.12, "r²SCAN": 1.03}, {"member": "Hg_Ga in β-Ga₂O₃", "note": "It lies on site 2 of Ga's 2 kinds (6 O at a mean 2.00 Å in the crystal).", "HSE06": 1.63, "DD-r²SCAN": 2.21, "HISS": 2.08, "r²SCAN": 1.02}, {"member": "Hg_Al in wurtzite AlN", "HSE06": 1.22, "HISS": 1.59, "r²SCAN": 0.84}, {"member": "Hg_Hf in monoclinic HfO₂", "note": "Its own record has further notes.", "HSE06": 1.38, "DD-r²SCAN": 1.67, "HISS": 1.99, "r²SCAN": 0.2}, {"member": "Hg_Si in β-Si₃N₄", "HSE06": 0.9, "DD-r²SCAN": 1.42, "HISS": 1.27}, {"member": "Hg_Mg in rock-salt MgO", "HSE06": 5.65, "DD-r²SCAN": 6.88, "HISS": 6.5, "r²SCAN": 4.8}, {"member": "Hg_Al in α-Al₂O₃", "note": "Its own record has further notes.", "DD-r²SCAN": 2.65, "HISS": 2.23, "r²SCAN": 1.36}]}, {"quantity": "the mean of the two charges' relaxation energies, in eV", "methods_and_checks": ["DFT, in supercells of 120 to 224 sites, with the screened hybrid HSE06, r²SCAN with 1/ε∞ of exact exchange (DD-r²SCAN), the middle-range hybrid HISS and plain r²SCAN. Each has its own band edges and its own curves, along the line between the two charges' minima. A small v is a vacancy. These missed their lab check: 20 in HSE06, mostly in GaN, were too large by 0.17 eV on average (53% of their mean), as an offset and not a factor, though changes within a host were good to 28%."], "members": [{"member": "Hg_Ga in zinc-blende GaP", "note": "Its own record has further notes. HISS's rests on an extended curve.", "HSE06": 0.07, "DD-r²SCAN": 0.06}, {"member": "Hg_In in bixbyite In₂O₃", "note": "It lies on site 2 of In's 2 kinds (6 O at a mean 2.19 Å in the crystal).", "HSE06": 0.83, "DD-r²SCAN": 0.88, "HISS": 0.98, "r²SCAN": 0.7}, {"member": "Hg_Sn in rutile SnO₂", "HSE06": 0.77, "DD-r²SCAN": 0.81, "HISS": 0.87, "r²SCAN": 0.67}, {"member": "Hg_Ga in crystalline InGaZnO₄, with Ga and Zn ordered in rows", "note": "r²SCAN's rests on an extended curve.", "HSE06": 0.81, "DD-r²SCAN": 0.85, "HISS": 0.93}, {"member": "Hg_Ga in wurtzite GaN", "note": "r²SCAN's rests on an extended curve.", "HSE06": 0.4}, {"member": "Hg_Ge in rutile GeO₂", "HSE06": 0.83, "DD-r²SCAN": 0.88, "HISS": 0.93, "r²SCAN": 0.75}, {"member": "Hg_Ga in β-Ga₂O₃", "note": "It lies on site 2 of Ga's 2 kinds (6 O at a mean 2.00 Å in the crystal).", "HSE06": 0.98, "DD-r²SCAN": 1.05, "HISS": 1.14, "r²SCAN": 0.82}, {"member": "Hg_Al in wurtzite AlN", "HSE06": 0.57}, {"member": "Hg_Hf in monoclinic HfO₂", "note": "Its own record has further notes.", "HSE06": 2.82, "DD-r²SCAN": 3.0, "HISS": 3.48, "r²SCAN": 2.28}, {"member": "Hg_Si in β-Si₃N₄", "note": "r²SCAN's rests on an extended curve.", "HSE06": 0.59, "DD-r²SCAN": 0.7, "HISS": 0.76, "r²SCAN": 0.49}, {"member": "Hg_Mg in rock-salt MgO", "HSE06": 1.19, "DD-r²SCAN": 1.34, "HISS": 1.36, "r²SCAN": 1.16}, {"member": "Hg_Al in α-Al₂O₃", "note": "Its own record has further notes.", "HSE06": 1.17, "DD-r²SCAN": 1.3, "HISS": 1.34, "r²SCAN": 1.0}]}, {"quantity": "the classical barrier to capturing an electron, in eV, where the level is in the gap and the curves give one under 2.5", "methods_and_checks": ["DFT, in supercells of 120 to 224 sites, with the screened hybrid HSE06, r²SCAN with 1/ε∞ of exact exchange (DD-r²SCAN), the middle-range hybrid HISS and plain r²SCAN. Each has its own band edges and its own curves, along the line between the two charges' minima. A small v is a vacancy. These missed their lab check: half of 16 in HSE06 were 0.12 to 2.3 eV where the measured activation energy is under 0.09, so a high one doesn't show that the real capture is slow."], "members": [{"member": "Hg_Ga in zinc-blende GaP", "note": "Its own record has further notes. HSE06's is over 2.5."}, {"member": "Hg_In in bixbyite In₂O₃", "note": "It lies on site 2 of In's 2 kinds (6 O at a mean 2.19 Å in the crystal).", "HSE06": 0.01, "DD-r²SCAN": 0.09, "HISS": 0.08, "r²SCAN": 0.01}, {"member": "Hg_Sn in rutile SnO₂", "note": "HSE06's, DD-r²SCAN's, HISS's and r²SCAN's rest on an extended curve.", "HSE06": 0.09, "r²SCAN": 0.01}, {"member": "Hg_Ga in crystalline InGaZnO₄, with Ga and Zn ordered in rows"}, {"member": "Hg_Ga in wurtzite GaN"}, {"member": "Hg_Ge in rutile GeO₂", "note": "HSE06's, DD-r²SCAN's, HISS's and r²SCAN's rest on an extended curve."}, {"member": "Hg_Ga in β-Ga₂O₃", "note": "It lies on site 2 of Ga's 2 kinds (6 O at a mean 2.00 Å in the crystal)."}, {"member": "Hg_Al in wurtzite AlN", "note": "HSE06's is over 2.5."}, {"member": "Hg_Hf in monoclinic HfO₂", "note": "Its own record has further notes. HSE06's, HISS's and r²SCAN's rest on an extended curve.", "HSE06": 0.0, "HISS": 0.0, "r²SCAN": 0.01}, {"member": "Hg_Si in β-Si₃N₄", "note": "HSE06's is over 2.5."}, {"member": "Hg_Mg in rock-salt MgO", "note": "DD-r²SCAN's rests on an extended curve.", "HSE06": 0.02, "DD-r²SCAN": 0.04, "HISS": 0.0, "r²SCAN": 0.01}, {"member": "Hg_Al in α-Al₂O₃", "note": "Its own record has further notes. HSE06's is over 2.5."}]}, {"quantity": "the classical barrier to capturing a hole, in eV, where the level is in the gap and the curves give one under 2.5", "methods_and_checks": ["DFT, in supercells of 120 to 224 sites, with the screened hybrid HSE06, r²SCAN with 1/ε∞ of exact exchange (DD-r²SCAN), the middle-range hybrid HISS and plain r²SCAN. Each has its own band edges and its own curves, along the line between the two charges' minima. A small v is a vacancy. These missed their lab check: half of 16 in HSE06 were 0.12 to 2.3 eV where the measured activation energy is under 0.09, so a high one doesn't show that the real capture is slow."], "members": [{"member": "Hg_Ga in zinc-blende GaP", "note": "Its own record has further notes. HSE06's, DD-r²SCAN's and HISS's rest on an extended curve.", "HSE06": 0.07, "HISS": 0.03}, {"member": "Hg_In in bixbyite In₂O₃", "note": "It lies on site 2 of In's 2 kinds (6 O at a mean 2.19 Å in the crystal). HSE06's, DD-r²SCAN's, HISS's and r²SCAN's rest on an extended curve."}, {"member": "Hg_Sn in rutile SnO₂", "r²SCAN": 0.04}, {"member": "Hg_Ga in crystalline InGaZnO₄, with Ga and Zn ordered in rows", "note": "HSE06's, DD-r²SCAN's and r²SCAN's rest on an extended curve.", "HSE06": 0.07, "r²SCAN": 0.0}, {"member": "Hg_Ga in wurtzite GaN", "note": "HSE06's, DD-r²SCAN's, HISS's and r²SCAN's rest on an extended curve.", "r²SCAN": 0.02}, {"member": "Hg_Ge in rutile GeO₂", "r²SCAN": 0.03}, {"member": "Hg_Ga in β-Ga₂O₃", "note": "It lies on site 2 of Ga's 2 kinds (6 O at a mean 2.00 Å in the crystal). HSE06's, DD-r²SCAN's, HISS's and r²SCAN's rest on an extended curve.", "r²SCAN": 0.03}, {"member": "Hg_Al in wurtzite AlN", "note": "HSE06's, DD-r²SCAN's, HISS's and r²SCAN's rest on an extended curve.", "r²SCAN": 0.09}, {"member": "Hg_Hf in monoclinic HfO₂", "note": "Its own record has further notes.", "HSE06": 0.0, "DD-r²SCAN": 0.0, "r²SCAN": 0.05}, {"member": "Hg_Si in β-Si₃N₄", "note": "HSE06's, DD-r²SCAN's and r²SCAN's rest on an extended curve.", "HSE06": 0.09, "r²SCAN": 0.0}, {"member": "Hg_Mg in rock-salt MgO", "note": "HSE06's is over 2.5."}, {"member": "Hg_Al in α-Al₂O₃", "note": "Its own record has further notes. HSE06's, DD-r²SCAN's, HISS's and r²SCAN's rest on an extended curve.", "r²SCAN": 0.05}]}]}